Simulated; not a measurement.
{"formula": "Ca3GeN3", "space_group": "R-3", "property": "band gap", "method": {"name": "HSE06, without phonons or spin–orbit coupling, but for the values that name the coupling", "program": "dft", "known_error": "In our tests on 150 semiconductors to which it gave 1 to 4 eV, HSE06 missed the measured gap by 0.3 eV on average, and was up to about 1 eV too narrow in ionic ones."}, "notes": ["HSE06's band edges were sought on its k-mesh, at points where the ground state's bands lie at or near their edges, and where its own levels pointed to a narrower gap. So a place that symmetry doesn't fix is usually taken from those bands, and is only rough.", "Coordinates of k are in the reciprocal axes of the conventional cell."], "structure": {"cell": {"a": 9.176, "c": 9.29}, "sites": [["Ca", "18f", 0.047, 0.2783, 0.1754], ["Ge", "6c", 0, 0, 0.3695], ["N", "18f", 0.0425, 0.2143, 0.6951]], "relaxed_in": "r²SCAN", "starting_structure": "a calculated one from the Open Quantum Materials Database"}, "values": {"band_gap_eV": 1.25, "gap_type": "indirect", "valence_top_at": "near k = (0, 0, 0.6)", "conduction_bottom_at": "Γ", "least_direct_gap_eV": 1.67, "least_direct_gap_at": "near k = (0, 0, 0.4)", "band_gap_with_spin_orbit_eV": 1.25}, "ground_state": {"method": "r²SCAN", "program": "dft", "energy_above_hull_meV_per_atom": 0, "band_gap_eV": 0.79, "magnetic_order": "none"}, "notes_on_the_results": {"notes": ["Spin–orbit coupling doesn't change the gap in r²SCAN on this structure, and so is taken not to change HSE06's."]}, "run_times": {"this_property": ["HSE06 single point with band energies (14 atoms, 81 k-points, bands at 2 k-points): 85 s on 16 vCPUs (Intel Xeon).", "r²SCAN+SOC single point with band energies (14 atoms, 81 k-points, with a search for the band edges): 1.9 min on 16 vCPUs (AMD EPYC).", "Together these used 52 vCPU-minutes.", "Of these, the runs added for a study of the band edges with spin–orbit coupling used 30 vCPU-minutes."]}}